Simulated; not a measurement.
{"formula": "MgMnV2O6", "space_group": "Cm", "property": "Bader charges", "method": {"name": "r²SCAN+U (U = 1.7 eV on Mn and 1 eV on V), with Bader's analysis of the density", "program": "our DFT code", "known_error": "In our tests on over 100 crystals, our DFT code's and VASP's mean charges of an element differed by 0.01 e in the median, and by about 0.3 e at most, in perchlorates, where our DFT code's match a calculation with all the electrons."}, "notes": ["Sites are numbered by element in the order of the structure's list, and are given only where an element's atoms differ by 0.05 e or more.", "A Bader charge is not an oxidation state: in a salt it's usually smaller, and in an alloy it also counts how the atoms share the space.", "Our own script averages the atoms' charges, and gives any maximum of the density on a bond between two like atoms of a non-metal or metalloid to those atoms.", "The remaining notes are on the crystal's structure and ground state.", "In our tests on oxides, the gap in r²SCAN with a U missed measured ones by 0.5 eV on average, and was about as often too wide as too narrow.", "r²SCAN+U can choose the wrong magnetic order, or give one to a crystal that really has none."], "caution": "The crystal's structure or ground state is in some doubt; see the notes after the results.", "structure": {"cell": {"a": 10.878, "b": 3.762, "c": 7.448, "beta": 109.48}, "sites": [["Mg", "2a", 0, 0, 0], ["Mn", "2a", 0.3475, 0, 0.6882], ["V", "2a", 0.3521, 0, 0.1777], ["V", "2a", 0.9948, 0, 0.4987], ["O", "2a", 0.155, 0, 0.5675], ["O", "2a", 0.1912, 0, 0.0999], ["O", "2a", 0.4329, 0, 0.4532], ["O", "2a", 0.4302, 0, -0.0127], ["O", "2a", 0.9144, 0, 0.2217], ["O", "2a", 0.9314, 0, 0.7068]], "relaxed_in": "r²SCAN+U (U = 1.7 eV on Mn and 1 eV on V)", "starting_structure": "a calculated one from the Materials Project"}, "values": {"mean_charges_e": {"Mg": 1.76, "Mn": 1.55, "V": 2.13, "O": -1.26}, "charges_of_unlike_sites_e": {"O1": -1.06, "O2": -1.12, "O3": -1.27, "O4": -1.43, "O5": -1.31, "O6": -1.38}, "mean_basin_volumes_Å3": {"Mg": 5.0, "Mn": 11.8, "V": 8.1, "O": 17.4}}, "ground_state": {"method": "r²SCAN+U", "program": "our DFT code", "energy_above_hull_meV_per_atom": 36, "magnetic_order": "antiferromagnetic"}, "notes_on_the_results": {"notes": ["The basins leave out 4% of the cell, where the density is under 0.001 electrons per bohr³.", "The remaining notes are on the crystal's structure and ground state.", "The crystal's relaxation moved far from the starting structure."]}, "run_times": {"this_property": ["Our DFT code, r²SCAN+U single point with Bader charges (20 atoms, 150 k-points, spin-polarised): 56 s on 16 vCPUs (AMD EPYC)."]}}